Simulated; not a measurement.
{"formula": "CsCeSnS4", "space_group": "P2_1/m", "property": "band gap", "method": {"name": "HSE06, without phonons or spin–orbit coupling", "program": "dft", "known_error": "We have no test on such magnets, and in our tests on 44 magnetic insulators of 3d metals HSE06 missed the measured gap by 0.7 eV on average."}, "notes": ["Whether the gap is direct is judged in the zone of the magnetic cell, which is twice as large as the crystal's primitive cell and folds its bands.", "Spin–orbit coupling, which is left out, splits a partly filled f shell, and may change this gap markedly.", "The remaining notes are on the crystal's structure and ground state.", "r²SCAN leaves the 4f electron of trivalent Ce at the Fermi level, which can make an insulator a metal. A partly filled 4f shell has several states in r²SCAN, and a calculation can end in one that is up to 0.1 eV per atom above the lowest.", "r²SCAN+rVV10 can choose the wrong magnetic order, or give one to a crystal that really has none."], "values": {"band_gap_eV": 3.11, "gap_type": "indirect", "least_direct_gap_eV": 3.29, "band_gap_with_spin_orbit_eV": null}, "structure": {"cell": {"a": 6.83, "b": 6.879, "c": 9.438, "beta": 108.36}, "sites": [["Cs", "2e", 0.246, 0.25, 0.4418], ["Ce", "2e", 0.2712, 0.25, 0.9457], ["Sn", "2e", 0.7236, 0.25, 0.8302], ["S", "2e", 0.9267, 0.25, 0.669], ["S", "2e", 0.9471, 0.25, 0.0812], ["S", "4f", 0.4838, 0.5134, 0.7983]], "relaxed_in": "r²SCAN+rVV10", "starting_structure": "a calculated one from the Alexandria database"}, "ground_state": {"method": "r²SCAN+rVV10", "program": "dft", "energy_above_hull_meV_per_atom": 20, "band_gap_eV": 0.99, "band_gap_with_spin_orbit_eV": 0.95, "magnetic_order": "antiferromagnetic"}, "notes_on_the_results": {"notes": ["HSE06 with spin–orbit coupling isn't set up here for magnets. The change that the coupling makes in r²SCAN+rVV10 would leave a gap of 3.07 eV, but what it does to this partly filled shell there needn't hold in HSE06."]}, "run_times": {"this_property": ["HSE06 single point with band energies, with its SCF unconverged, 2 runs (28 atoms, 12 k-points, bands at 8 k-points, spin-polarised): 4.5 to 6.0 min each on 32 vCPUs (Intel Xeon).", "PBEsol+U single point, 2 runs (28 atoms, 6 k-points, spin-polarised): 58 s to 19 min each on 4 vCPUs (Intel Xeon).", "PBEsol+U search for the lowest filling of the orbitals (28 atoms, 6 k-points, spin-polarised, light settings): 4.5 min on 4 vCPUs (Intel Xeon).", "HSE06 single point with band energies (28 atoms, 12 k-points, bands at 8 k-points, spin-polarised): 29 min on 32 vCPUs (Intel Xeon).", "Together these used 22 vCPU-hours."]}}